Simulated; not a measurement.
{"formula": "HfMn2Pt5", "space_group": "I4/mmm", "property": "relaxed structure and formation energy", "method": {"name": "r²SCAN", "program": "our DFT code", "known_error": "On magnetic metals in our tests, it missed measured formation enthalpies by 0.08 eV per atom and volumes by 2% on average. Its competing phases and elements may have used any of our builds. Put on one zero, their energies agreed within 0.13 meV per atom in nine of ten, but about one magnetic run in fifty ended in another state."}, "notes": ["A learned potential took the relaxation's first steps, and DFT finished it. No distortion of lower symmetry was looked for, except any that an order of spins or orbitals brings, so the crystal may be unstable against one.", "The values with spin–orbit coupling rest on a further run, with no atom moved and the spins started along c. All the others leave it out. In our tests on six compounds, our DFT code and VASP differed by 0.01 eV per atom on average in the coupling's effect on the formation energy.", "The hull is built from a list of measured and predicted phases of these elements, in the same method. Most of those were relaxed by a learned potential and then loosely by DFT, which in a few left the potential's cell as it was.", "In our tests the cohesive energies of 22 transition metals missed by 0.4 eV per atom on average, and a compound carries its elements' errors in proportion.", "The states at the Fermi level are averaged over about 0.1 eV.", "A label such as Pt1 counts that element's sites, in the structure's order.", "The formation energy is relative to hcp Hf, antiferromagnetic δ-Mn (lower in r²SCAN than its usual form) and fcc Pt.", "Our list of phases has no other structure of this formula, so none was compared.", "r²SCAN can give a metal moments that are too large, or that the real one lacks, and can choose the wrong order."], "structure": {"cell": {"a": 3.99, "c": 15.485}, "sites": [["Hf", "2a", 0, 0, 0], ["Mn", "4e", 0, 0, 0.2527], ["Pt", "2b", 0, 0, 0.5], ["Pt", "8g", 0, 0.5, 0.1308]], "relaxed_in": "r²SCAN", "before_relaxation": {"source": "a calculated one from the Alexandria database", "space_group": "I4/mmm", "cell": {"a": 4.046, "c": 15.349}, "sites": [["Hf", "2a", 0, 0, 0], ["Mn", "4e", 0, 0, 0.2508], ["Pt", "2b", 0, 0, 0.5], ["Pt", "8g", 0, 0.5, 0.1311]]}}, "values": {"formation_energy_eV_per_atom": -0.919, "energy_above_hull_meV_per_atom": 36, "cohesive_energy_eV_per_atom": 6.07, "band_gap_eV": 0.0, "states_at_fermi_level_per_eV_per_atom": 0.3, "unenhanced_sommerfeld_coefficient_mJ_per_K2_per_mol_of_atoms": 0.7, "density_g_per_cm3": 17.02, "volume_Å3_per_atom": 15.41, "magnetic_order": "antiferromagnetic", "kind_of_order_is_decided_in_this_method": true, "net_moment_μB_per_formula_unit": 0.0, "formation_energy_with_spin_orbit_eV_per_atom": -0.894, "band_gap_with_spin_orbit_eV": 0.0, "states_at_fermi_level_with_spin_orbit_per_eV_per_atom": 0.32, "dimensions_of_bonding": 3, "is_polar": false, "nearest_neighbours_Å": {"Mn–Pt": 2.69, "Hf–Pt": 2.82}, "neighbours": {"Hf": "12 Pt (4 at 2.82 and 8 at 2.84 Å) [cuboctahedron]", "Mn": "8 Pt (4 at 2.69 and 4 at 2.75 Å) and 4 Mn at 2.82 Å [cuboctahedron]", "Pt1": "4 Hf at 2.82 Å and 8 Pt at 2.84 Å [cuboctahedron]", "Pt2": "4 Mn (2 at 2.69 and 2 at 2.75 Å), 6 Pt (4 at 2.82 and 2 at 2.84 Å) and 2 Hf at 2.84 Å [cuboctahedron]"}, "shortest_distances_of_other_pairs_Å": {"Hf–Mn": 3.91, "Hf–Hf": 3.99}, "lowest_mixture_of_other_formulas": [{"formula": "HfPt3", "space_group": "P6_3/mmc", "share_of_atoms": 0.5, "formation_energy_eV_per_atom": -1.15, "structure_is_from": "the Materials Project"}, {"formula": "MnPt", "space_group": "P4/mmm", "share_of_atoms": 0.5, "formation_energy_eV_per_atom": -0.76, "structure_is_from": "the Materials Project"}], "energy_above_that_mixture_meV_per_atom": 36}, "notes_on_the_results": {"notes": ["Its electrons could fill whole bands, but these overlap the next by at least 1.79 eV."]}, "run_times": {"relaxation_and_ground_state": ["The learned potential PET-OMat, first guess at the structure, which DFT may not use (8 atoms): 7 s on 4 vCPUs (AMD EPYC).", "Our DFT code, r²SCAN single point, 7 runs (8 atoms, spin-polarised): from 9 s (64 k-points) to 35 s (800 k-points) on 4 vCPUs (Intel Xeon), summing to 2.5 min.", "Our DFT code, r²SCAN single point, 8 runs (spin-polarised): from 9 s (16 atoms, 196 k-points, light settings) to 71 s (32 atoms, 128 k-points, light settings) on 16 vCPUs (Intel Xeon), summing to 4.0 min.", "Our DFT code, r²SCAN relaxation, 3 runs (spin-polarised, 5 steps): from 15 s (8 atoms, 400 k-points) to 33 s (16 atoms, 160 k-points) on 16 vCPUs (Intel Xeon), summing to 64 s.", "Our DFT code, r²SCAN single point with band energies (16 atoms, 392 k-points, bands at 111 k-points, spin-polarised): 69 s on 16 vCPUs (Intel Xeon).", "Our DFT code, r²SCAN single point with density of states (16 atoms, 98 k-points, 784-point k-mesh for the density of states, spin-polarised): 25 s on 16 vCPUs (Intel Xeon).", "Our DFT code, r²SCAN+SOC single point with density of states (16 atoms, 98 k-points, 784-point k-mesh for the density of states): 1.8 min on 16 vCPUs (Intel Xeon).", "Together these used 2.4 vCPU-hours."]}}